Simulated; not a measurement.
{"material": "amorphous Nb₀.₇Y₀.₃O₁.₃₄N₀.₅₇ on Si", "family": "amorphous insulators on silicon, germanium and other cubic channels", "design": {"channel": "Si", "host": "Nb", "guest": "Y", "share": 0.3, "nitrogen": 0.3}, "what": "one periodic stack of amorphous Nb₀.₇Y₀.₃O₁.₃₄N₀.₅₇ and Si(001), with two interfaces", "formula": "Nb28Y12N28O62Si88", "method": "A stack is periodic, with two abrupt interfaces on Si(001), and has no native oxide, interlayer, hydrogen or fixed charge. The insulator has just enough extra anions to take the electrons of the faces' cut bonds. The insulator was melted and quenched between the faces by the learned potential PET-MAD, with every mass set to 25 u, under restraints that keep the channel whole, its back bonds free of anions, the anions apart and the film unpolarised. Then r²SCAN relaxed it for up to about eight steps at one k-point, with the channel's inner planes held, and lined up the two sides by the potentials at their atoms. The insulator's edges are medians over 6 cells of the glass alone, which PET-MAD quenched and r²SCAN relaxed. They are from PBE0 with 1/ε∞ of exact exchange, in one snapshot of PET-MAD's zero-point and 300 K vibrations. The channel's edges are HSE06's at r²SCAN's lattice, with the valence edge raised as spin–orbit coupling raises r²SCAN's. The code is our DFT code, but for the channel's lattice and spin–orbit shift and the glass's ε∞, which are VASP's.", "check_against_measurements": {"summary": "This method failed its check, against internal photoemission from one group on 12 channels and photoemission from seven groups on silicon. Between channels, a change in the insulator's conduction edge over the channel's valence edge was 0.68 eV off (root mean square), where 0.5 was allowed and predicting no change gives 0.70. A change of insulator was 0.69 eV off for electrons, against 0.64, and 0.87 for holes, against 0.92. Without silica, both were about twice as far off as predicting no change. Against internal photoemission, the conduction edges of insulators other than silica lay 0.5 eV too low on silicon, on average, and 0.5 eV too high on germanium. Barriers for holes were 0.7 eV too high on average, and Al₂O₃'s and HfO₂'s on silicon 0.9 to 2.3 eV too high. Nine of the alloy channels weren't compared, SiGe among them. The channel's gap, which the barrier for electrons subtracts, is unchecked, as are the density, the permittivity and the bonds.", "properties": {}}, "caveats": ["The potential feels no long-range field, and it sets where the ions near the interface end up, and so the interface's dipole. Melting eight pairs again in r²SCAN moved their mean barriers by up to 0.7 eV, and the standard errors leave that out.", "A stack has a gap if r²SCAN gives it over 0.3 eV at its one k-point. The others are averaged in, and the mean is unsound if they are the majority.", "By our own rule, a cell is partly crystallised if its cations' strongest Bragg peak is over half a perfect crystal's. Glassy ones have 0.15 to 0.4 of it, and some lie between.", "The hybrid's gaps of these glasses can miss those of real films by about 2 eV either way. Silica's is 9.9 eV against a measured 8.9 (Afanas'ev and Stesmans, 2000)."], "this_stack": {"electron_barrier_ev": 0.347, "hole_barrier_ev": 2.213, "r2scan_gap_at_one_k_point_ev": 0.877}, "mean_of_all_stacks": {"electron_barrier_ev": null, "hole_barrier_ev": null, "percent_with_a_gap": 40.0}, "partly_crystallised": false, "strongest_bragg_peak_of_the_cations": 0.331, "mean_atom_of_the_channel_faces": {"bonds_to_insulator_anions": 2.0, "bonds_to_insulator_cations": 0.0, "bonds_along_the_face": 0.0, "share_with_under_four_bonds": 0.0}, "largest_force_left_ev_angstrom": 0.09, "quench_ps": 14.4, "structure_from_learned_potential": {"lattice_angstrom": [[10.88, 0.0, 0.0], [0.0, 10.88, 0.0], [0.0, 0.0, 31.892]], "sites_fractional": [["Si", 0.0223, 0.0213, 0.4208], ["Si", 0.2197, 0.2234, 0.4157], ["Si", 0.9767, 0.4844, 0.4261], ["Si", 0.2659, 0.772, 0.4315], ["Si", 0.4696, 0.983, 0.4294], ["Si", 0.7751, 0.2474, 0.4292], ["Si", 0.5099, 0.5147, 0.4297], ["Si", 0.7228, 0.7227, 0.4286], ["Si", 0.1179, 0.3802, 0.3816], ["Si", 0.3675, 0.1112, 0.3804], ["Si", 0.1315, 0.8728, 0.3835], ["Si", 0.3746, 0.6297, 0.3869], ["Si", 0.622, 0.3649, 0.3895], ["Si", 0.8768, 0.1243, 0.3803], ["Si", 0.6179, 0.8733, 0.3879], ["Si", 0.8643, 0.6206, 0.3834], ["Si", 0.9978, 0.2524, 0.3391], ["Si", 0.2462, 0.9921, 0.3379], ["Si", 0.9981, 0.7478, 0.3428], ["Si", 0.2522, 0.5042, 0.3424], ["Si", 0.4984, 0.2462, 0.343], ["Si", 0.7452, 0.9953, 0.3425], ["Si", 0.4987, 0.7502, 0.3421], ["Si", 0.742, 0.4914, 0.3421], ["Si", 0.125, 0.125, 0.2985], ["Si", 0.375, 0.375, 0.2985], ["Si", 0.125, 0.625, 0.2985], ["Si", 0.375, 0.875, 0.2985], ["Si", 0.625, 0.125, 0.2985], ["Si", 0.875, 0.375, 0.2985], ["Si", 0.625, 0.625, 0.2985], ["Si", 0.875, 0.875, 0.2985], ["Si", 0.0, 0.0, 0.2559], ["Si", 0.25, 0.25, 0.2559], ["Si", 0.0, 0.5, 0.2559], ["Si", 0.25, 0.75, 0.2559], ["Si", 0.5, 0.0, 0.2559], ["Si", 0.75, 0.25, 0.2559], ["Si", 0.5, 0.5, 0.2559], ["Si", 0.75, 0.75, 0.2559], ["Si", 0.125, 0.375, 0.2132], ["Si", 0.375, 0.125, 0.2132], ["Si", 0.125, 0.875, 0.2132], ["Si", 0.375, 0.625, 0.2132], ["Si", 0.625, 0.375, 0.2132], ["Si", 0.875, 0.125, 0.2132], ["Si", 0.625, 0.875, 0.2132], ["Si", 0.875, 0.625, 0.2132], ["Si", 0.0, 0.25, 0.1706], ["Si", 0.25, 0.0, 0.1706], ["Si", 0.0, 0.75, 0.1706], ["Si", 0.25, 0.5, 0.1706], ["Si", 0.5, 0.25, 0.1706], ["Si", 0.75, 0.0, 0.1706], ["Si", 0.5, 0.75, 0.1706], ["Si", 0.75, 0.5, 0.1706], ["Si", 0.125, 0.125, 0.1279], ["Si", 0.375, 0.375, 0.1279], ["Si", 0.125, 0.625, 0.1279], ["Si", 0.375, 0.875, 0.1279], ["Si", 0.625, 0.125, 0.1279], ["Si", 0.875, 0.375, 0.1279], ["Si", 0.625, 0.625, 0.1279], ["Si", 0.875, 0.875, 0.1279], ["Si", 0.9963, 0.9988, 0.0861], ["Si", 0.2538, 0.2502, 0.0831], ["Si", 0.9964, 0.5004, 0.0833], ["Si", 0.2505, 0.7509, 0.0867], ["Si", 0.503, 0.9938, 0.0813], ["Si", 0.7458, 0.2561, 0.0866], ["Si", 0.4985, 0.4995, 0.0847], ["Si", 0.7498, 0.7544, 0.0829], ["Si", 0.13, 0.3813, 0.0402], ["Si", 0.3779, 0.1219, 0.0385], ["Si", 0.118, 0.8657, 0.0449], ["Si", 0.378, 0.6333, 0.0435], ["Si", 0.6235, 0.3757, 0.0415], ["Si", 0.8678, 0.1286, 0.0463], ["Si", 0.6325, 0.8725, 0.0337], ["Si", 0.8665, 0.6245, 0.0396], ["Si", 0.0145, 0.2292, 0.0054], ["Si", 0.2208, 0.0085, 0.0038], ["Si", 0.0176, 0.7247, 0.9984], ["Si", 0.2401, 0.5319, 0.9996], ["Si", 0.5247, 0.232, 0.9967], ["Si", 0.7432, 0.0342, 0.9947], ["Si", 0.5161, 0.7196, 0.9933], ["Si", 0.7196, 0.5192, 0.9958], ["Nb", 0.4007, 0.9128, 0.8095], ["O", 0.7803, 0.7626, 0.4732], ["Nb", 0.4496, 0.422, 0.8344], ["O", 0.1113, 0.1375, 0.8801], ["Nb", 0.2877, 0.5167, 0.6048], ["O", 0.3142, 0.5039, 0.9559], ["O", 0.8759, 0.3895, 0.8616], ["N", 0.0072, 0.338, 0.7044], ["O", 0.6707, 0.3271, 0.7116], ["O", 0.9566, 0.9498, 0.4579], ["O", 0.5976, 0.3791, 0.8038], ["Nb", 0.7659, 0.7656, 0.8141], ["O", 0.3137, 0.292, 0.4464], ["Nb", 0.9079, 0.7527, 0.8958], ["N", 0.3729, 0.2632, 0.8538], ["O", 0.9916, 0.5518, 0.4712], ["N", 0.618, 0.0945, 0.5604], ["O", 0.5678, 0.5419, 0.6913], ["Y", 0.7957, 0.5269, 0.499], ["O", 0.9566, 0.7819, 0.9561], ["N", 0.2125, 0.948, 0.954], ["Y", 0.0872, 0.8589, 0.8237], ["N", 0.5765, 0.3343, 0.6217], ["O", 0.4698, 0.5814, 0.6056], ["Y", 0.2207, 0.5988, 0.8991], ["O", 0.8347, 0.1664, 0.7926], ["Nb", 0.5289, 0.9739, 0.7083], ["O", 0.2508, 0.8025, 0.8841], ["N", 0.1397, 0.411, 0.877], ["O", 0.0374, 0.5875, 0.6611], ["O", 0.4261, 0.0628, 0.9391], ["N", 0.4967, 0.809, 0.6989], ["N", 0.2644, 0.3765, 0.6342], ["N", 0.7266, 0.5182, 0.6085], ["O", 0.9757, 0.2428, 0.9562], ["N", 0.6433, 0.7574, 0.6304], ["N", 0.8948, 0.6259, 0.5535], ["O", 0.107, 0.1417, 0.4398], ["O", 0.3806, 0.4467, 0.5544], ["Nb", 0.7466, 0.68, 0.5778], ["O", 0.8445, 0.3111, 0.642], ["N", 0.5936, 0.0353, 0.6482], ["O", 0.9742, 0.8781, 0.5486], ["O", 0.9918, 0.9009, 0.8819], ["Y", 0.0185, 0.0398, 0.9328], ["O", 0.8981, 0.378, 0.5352], ["N", 0.0892, 0.2907, 0.7981], ["N", 0.3567, 0.4841, 0.789], ["O", 0.8134, 0.809, 0.7578], ["Y", 0.7311, 0.2771, 0.8408], ["O", 0.7582, 0.9481, 0.8166], ["N", 0.3091, 0.6444, 0.6546], ["Nb", 0.4693, 0.137, 0.8886], ["O", 0.5247, 0.053, 0.4701], ["N", 0.1534, 0.3254, 0.5113], ["O", 0.6315, 0.1443, 0.8784], ["O", 0.1674, 0.6485, 0.8269], ["Nb", 0.7033, 0.3987, 0.6612], ["O", 0.8863, 0.3585, 0.4456], ["O", 0.7016, 0.0097, 0.7262], ["O", 0.0505, 0.2566, 0.6062], ["O", 0.1275, 0.6254, 0.9809], ["Y", 0.1863, 0.9787, 0.7228], ["Nb", 0.9532, 0.2723, 0.7627], ["Nb", 0.1708, 0.692, 0.6859], ["Nb", 0.2509, 0.8792, 0.6111], ["N", 0.5893, 0.5901, 0.9708], ["O", 0.5101, 0.9762, 0.7726], ["N", 0.9272, 0.7153, 0.831], ["Nb", 0.9732, 0.5022, 0.7135], ["O", 0.4285, 0.8802, 0.5996], ["N", 0.8847, 0.435, 0.7694], ["Y", 0.9535, 0.4584, 0.5976], ["O", 0.3755, 0.1533, 0.6097], ["N", 0.1783, 0.0292, 0.5904], ["N", 0.1179, 0.5797, 0.7424], ["O", 0.7185, 0.8642, 0.561], ["O", 0.3729, 0.0421, 0.7056], ["O", 0.1111, 0.1134, 0.997], ["O", 0.7456, 0.7623, 0.8816], ["N", 0.6403, 0.6074, 0.5385], ["Nb", 0.3465, 0.8986, 0.9212], ["Nb", 0.8305, 0.988, 0.7636], ["O", 0.9144, 0.1191, 0.7188], ["O", 0.3717, 0.8758, 0.4435], ["Y", 0.8193, 0.9496, 0.5031], ["Nb", 0.5782, 0.4708, 0.5728], ["Nb", 0.5424, 0.1673, 0.6112], ["O", 0.8015, 0.4639, 0.9586], ["O", 0.8055, 0.5301, 0.6944], ["Nb", 0.0065, 0.0253, 0.5766], ["O", 0.623, 0.3542, 0.5271], ["N", 0.9621, 0.121, 0.5294], ["Nb", 0.5034, 0.6726, 0.6622], ["O", 0.3926, 0.7449, 0.8023], ["N", 0.4241, 0.9776, 0.8657], ["Y", 0.9529, 0.4117, 0.9211], ["N", 0.1531, 0.8566, 0.6628], ["O", 0.4782, 0.3055, 0.9539], ["N", 0.7449, 0.1728, 0.4753], ["N", 0.4132, 0.5361, 0.8815], ["Nb", 0.3298, 0.3557, 0.503], ["O", 0.1988, 0.721, 0.4722], ["O", 0.6008, 0.398, 0.8887], ["O", 0.2449, 0.7748, 0.7362], ["Nb", 0.5955, 0.1793, 0.5096], ["Nb", 0.5995, 0.9046, 0.6045], ["Y", 0.0037, 0.5085, 0.8247], ["Nb", 0.2619, 0.6277, 0.7782], ["Nb", 0.5033, 0.4721, 0.9285], ["O", 0.4395, 0.786, 0.9542], ["Nb", 0.9633, 0.183, 0.6669], ["O", 0.2061, 0.7679, 0.5731], ["O", 0.1369, 0.5354, 0.5747], ["O", 0.6341, 0.6004, 0.4428], ["Y", 0.079, 0.6885, 0.5258], ["O", 0.6604, 0.64, 0.8003], ["O", 0.2457, 0.9684, 0.794], ["Nb", 0.9942, 0.2715, 0.5026], ["O", 0.6343, 0.1352, 0.9838], ["O", 0.0108, 0.9534, 0.7678], ["O", 0.0027, 0.6028, 0.8994], ["O", 0.9119, 0.0556, 0.6268], ["Nb", 0.2088, 0.2083, 0.6254], ["O", 0.8314, 0.0085, 0.9557], ["O", 0.436, 0.4759, 0.4719], ["N", 0.1383, 0.1406, 0.674], ["Nb", 0.1807, 0.2661, 0.8503], ["O", 0.416, 0.2204, 0.5191], ["Y", 0.676, 0.4967, 0.7524]]}, "structure_after_r2scan": {"lattice_angstrom": [[10.88, 0.0, 0.0], [0.0, 10.88, 0.0], [0.0, 0.0, 31.892]], "sites_fractional": [["Si", 0.027, 0.0264, 0.4231], ["Si", 0.2221, 0.2309, 0.4168], ["Si", 0.9816, 0.4873, 0.4254], ["Si", 0.2733, 0.7745, 0.4314], ["Si", 0.4775, 0.9817, 0.4296], ["Si", 0.782, 0.2524, 0.4289], ["Si", 0.5177, 0.5189, 0.4304], ["Si", 0.728, 0.7265, 0.429], ["Si", 0.1204, 0.3824, 0.3807], ["Si", 0.3705, 0.1137, 0.3826], ["Si", 0.1356, 0.8774, 0.3852], ["Si", 0.3791, 0.6304, 0.3875], ["Si", 0.6255, 0.3679, 0.3899], ["Si", 0.8804, 0.1245, 0.3811], ["Si", 0.6215, 0.8735, 0.3873], ["Si", 0.8682, 0.6244, 0.3838], ["Si", 0.9991, 0.2529, 0.339], ["Si", 0.2495, 0.9954, 0.3388], ["Si", 0.0017, 0.7517, 0.3431], ["Si", 0.2554, 0.5062, 0.3421], ["Si", 0.4998, 0.2479, 0.3435], ["Si", 0.7479, 0.9968, 0.3423], ["Si", 0.5001, 0.7508, 0.3418], ["Si", 0.7451, 0.4945, 0.3422], ["Si", 0.125, 0.125, 0.2985], ["Si", 0.375, 0.375, 0.2985], ["Si", 0.125, 0.625, 0.2985], ["Si", 0.375, 0.875, 0.2985], ["Si", 0.625, 0.125, 0.2985], ["Si", 0.875, 0.375, 0.2985], ["Si", 0.625, 0.625, 0.2985], ["Si", 0.875, 0.875, 0.2985], ["Si", 0.0, 0.0, 0.2559], ["Si", 0.25, 0.25, 0.2559], ["Si", 0.0, 0.5, 0.2559], ["Si", 0.25, 0.75, 0.2559], ["Si", 0.5, 0.0, 0.2559], ["Si", 0.75, 0.25, 0.2559], ["Si", 0.5, 0.5, 0.2559], ["Si", 0.75, 0.75, 0.2559], ["Si", 0.125, 0.375, 0.2132], ["Si", 0.375, 0.125, 0.2132], ["Si", 0.125, 0.875, 0.2132], ["Si", 0.375, 0.625, 0.2132], ["Si", 0.625, 0.375, 0.2132], ["Si", 0.875, 0.125, 0.2132], ["Si", 0.625, 0.875, 0.2132], ["Si", 0.875, 0.625, 0.2132], ["Si", 0.0, 0.25, 0.1706], ["Si", 0.25, 0.0, 0.1706], ["Si", 0.0, 0.75, 0.1706], ["Si", 0.25, 0.5, 0.1706], ["Si", 0.5, 0.25, 0.1706], ["Si", 0.75, 0.0, 0.1706], ["Si", 0.5, 0.75, 0.1706], ["Si", 0.75, 0.5, 0.1706], ["Si", 0.125, 0.125, 0.1279], ["Si", 0.375, 0.375, 0.1279], ["Si", 0.125, 0.625, 0.1279], ["Si", 0.375, 0.875, 0.1279], ["Si", 0.625, 0.125, 0.1279], ["Si", 0.875, 0.375, 0.1279], ["Si", 0.625, 0.625, 0.1279], ["Si", 0.875, 0.875, 0.1279], ["Si", 0.9969, 0.9986, 0.0866], ["Si", 0.2545, 0.2497, 0.0835], ["Si", 0.9972, 0.5005, 0.0841], ["Si", 0.2504, 0.751, 0.0871], ["Si", 0.504, 0.9943, 0.0817], ["Si", 0.7453, 0.256, 0.0867], ["Si", 0.4993, 0.4991, 0.085], ["Si", 0.7498, 0.7553, 0.0835], ["Si", 0.1313, 0.3827, 0.041], ["Si", 0.3798, 0.1228, 0.0389], ["Si", 0.1186, 0.866, 0.0454], ["Si", 0.3795, 0.6347, 0.0445], ["Si", 0.6233, 0.3759, 0.0412], ["Si", 0.8699, 0.1292, 0.0474], ["Si", 0.634, 0.8743, 0.034], ["Si", 0.8682, 0.6252, 0.0412], ["Si", 0.0158, 0.2308, 0.007], ["Si", 0.222, 0.0093, 0.0051], ["Si", 0.0196, 0.7236, 0.9999], ["Si", 0.2433, 0.5319, 0.0012], ["Si", 0.527, 0.2292, 0.9965], ["Si", 0.7487, 0.0344, 0.9959], ["Si", 0.5163, 0.7215, 0.9945], ["Si", 0.7227, 0.5206, 0.9974], ["Nb", 0.411, 0.9208, 0.8124], ["O", 0.7833, 0.7741, 0.4731], ["Nb", 0.4638, 0.4283, 0.8369], ["O", 0.1246, 0.1458, 0.8834], ["Nb", 0.304, 0.5178, 0.6058], ["O", 0.3198, 0.5034, 0.9578], ["O", 0.8853, 0.3932, 0.8651], ["N", 0.0251, 0.3407, 0.7072], ["O", 0.6927, 0.3303, 0.7125], ["O", 0.9701, 0.9544, 0.4618], ["O", 0.6131, 0.387, 0.8068], ["Nb", 0.7778, 0.7723, 0.8151], ["O", 0.313, 0.3091, 0.4462], ["Nb", 0.9134, 0.7588, 0.8974], ["N", 0.3855, 0.2728, 0.8574], ["O", 0.0007, 0.5521, 0.471], ["N", 0.6334, 0.0926, 0.5597], ["O", 0.5796, 0.5433, 0.6927], ["Y", 0.8054, 0.5191, 0.4988], ["O", 0.9555, 0.7793, 0.9578], ["N", 0.2153, 0.9496, 0.9553], ["Y", 0.1021, 0.8625, 0.8275], ["N", 0.5974, 0.3318, 0.6227], ["O", 0.4859, 0.5801, 0.6073], ["Y", 0.2304, 0.6085, 0.9012], ["O", 0.8479, 0.1735, 0.7944], ["Nb", 0.5445, 0.9752, 0.7104], ["O", 0.2558, 0.815, 0.8833], ["N", 0.1502, 0.4188, 0.88], ["O", 0.0557, 0.5883, 0.6634], ["O", 0.4343, 0.0599, 0.943], ["N", 0.5141, 0.8081, 0.7017], ["N", 0.2817, 0.3784, 0.6358], ["N", 0.7434, 0.5201, 0.6104], ["O", 0.9765, 0.2466, 0.9578], ["N", 0.6616, 0.7553, 0.6323], ["N", 0.9096, 0.6229, 0.5532], ["O", 0.1072, 0.1534, 0.4428], ["O", 0.3984, 0.4404, 0.5568], ["Nb", 0.763, 0.6756, 0.5781], ["O", 0.8674, 0.3163, 0.6424], ["N", 0.605, 0.034, 0.649], ["O", 0.9815, 0.8835, 0.5523], ["O", 0.9986, 0.9058, 0.8841], ["Y", 0.0246, 0.047, 0.9341], ["O", 0.9138, 0.3763, 0.5335], ["N", 0.1019, 0.2974, 0.8013], ["N", 0.3721, 0.491, 0.7916], ["O", 0.826, 0.8179, 0.7583], ["Y", 0.7425, 0.2802, 0.8435], ["O", 0.7727, 0.9547, 0.8179], ["N", 0.3239, 0.6453, 0.6563], ["Nb", 0.479, 0.1478, 0.8937], ["O", 0.5406, 0.0466, 0.4703], ["N", 0.1679, 0.3209, 0.5145], ["O", 0.6401, 0.1516, 0.8822], ["O", 0.1777, 0.6499, 0.8292], ["Nb", 0.722, 0.3983, 0.6611], ["O", 0.8915, 0.3627, 0.4448], ["O", 0.7141, 0.0212, 0.7279], ["O", 0.0688, 0.2538, 0.6075], ["O", 0.1306, 0.6254, 0.9821], ["Y", 0.1981, 0.9813, 0.7251], ["Nb", 0.9678, 0.2779, 0.7651], ["Nb", 0.1855, 0.6948, 0.6876], ["Nb", 0.2633, 0.8776, 0.6124], ["N", 0.5918, 0.5922, 0.9733], ["O", 0.5242, 0.9763, 0.7751], ["N", 0.9377, 0.7216, 0.8321], ["Nb", 0.9869, 0.5059, 0.7153], ["O", 0.442, 0.8706, 0.6042], ["N", 0.8994, 0.4409, 0.7713], ["Y", 0.9711, 0.4522, 0.595], ["O", 0.3931, 0.1552, 0.6088], ["N", 0.1933, 0.0283, 0.5919], ["N", 0.1297, 0.5848, 0.745], ["O", 0.7264, 0.858, 0.5612], ["O", 0.3888, 0.0399, 0.7083], ["O", 0.1135, 0.1158, 0.9983], ["O", 0.7524, 0.7697, 0.8812], ["N", 0.6535, 0.6049, 0.5395], ["Nb", 0.3522, 0.9066, 0.923], ["Nb", 0.8449, 0.9935, 0.7649], ["O", 0.9359, 0.1216, 0.7209], ["O", 0.3789, 0.8769, 0.4449], ["Y", 0.8267, 0.9533, 0.5052], ["Nb", 0.5928, 0.4694, 0.5732], ["Nb", 0.5614, 0.1642, 0.6107], ["O", 0.8066, 0.4694, 0.96], ["O", 0.8211, 0.5352, 0.6963], ["Nb", 0.0204, 0.0298, 0.579], ["O", 0.638, 0.3548, 0.5284], ["N", 0.9739, 0.1255, 0.5319], ["Nb", 0.5176, 0.6743, 0.6639], ["O", 0.3967, 0.7519, 0.806], ["N", 0.429, 0.9931, 0.8679], ["Y", 0.9622, 0.4201, 0.9246], ["N", 0.1661, 0.8578, 0.6644], ["O", 0.481, 0.296, 0.9519], ["N", 0.757, 0.1775, 0.4754], ["N", 0.4236, 0.5427, 0.8841], ["Nb", 0.3407, 0.3595, 0.5034], ["O", 0.2085, 0.7219, 0.4725], ["O", 0.6119, 0.4039, 0.8918], ["O", 0.2568, 0.7775, 0.7382], ["Nb", 0.6072, 0.1773, 0.5085], ["Nb", 0.614, 0.8983, 0.606], ["Y", 0.0126, 0.5123, 0.828], ["Nb", 0.2739, 0.6325, 0.7809], ["Nb", 0.5083, 0.4736, 0.9305], ["O", 0.4382, 0.784, 0.9551], ["Nb", 0.9853, 0.1879, 0.669], ["O", 0.214, 0.7687, 0.5744], ["O", 0.1548, 0.5351, 0.5745], ["O", 0.6414, 0.604, 0.4443], ["Y", 0.0908, 0.6907, 0.5255], ["O", 0.6747, 0.6463, 0.7998], ["O", 0.2584, 0.9773, 0.7954], ["Nb", 0.0112, 0.2664, 0.5012], ["O", 0.6409, 0.1366, 0.9847], ["O", 0.0249, 0.9571, 0.7711], ["O", 0.0104, 0.6099, 0.9], ["O", 0.9313, 0.0575, 0.6305], ["Nb", 0.2285, 0.2096, 0.6264], ["O", 0.8372, 0.0079, 0.9569], ["O", 0.4487, 0.4809, 0.4737], ["N", 0.1596, 0.1443, 0.6757], ["Nb", 0.1934, 0.2748, 0.8536], ["O", 0.4304, 0.2223, 0.5152], ["Y", 0.6895, 0.4993, 0.7531]]}, "definitions": "The barrier for holes is the channel's valence edge less the insulator's, and that for electrons is the insulator's conduction edge less the channel's. By our own rule, the glass's valence edge passes over one filled level for every 20 anions, which in oxides usually puts it 0.2 to 0.7 eV under the highest, and with nitrogen can put it further. Its conduction edge passes over up to as many empty levels that are spread over fewer than ten atoms.", "notes_on_the_results": {"why_null": "Most of this design's stacks have no gap, so charge can cross their interfaces and pin the line-up. The mean barriers are left null, as are those of each stack with no gap."}, "run_times": ["r²SCAN and HSE06 on the channel's crystal in our DFT code (8 atoms): 26 s on 16 vCPUs (Intel Xeon).", "melt, quench and vibrations of the glass with PET-MAD, 6 runs (96 atoms): 1,464 to 1,773 s each on 4 vCPUs (AMD EPYC, Intel Xeon).", "r²SCAN relaxation of the glass in our DFT code, 6 runs (96 atoms): 224 to 1,170 s each on 16 vCPUs (AMD EPYC, Intel Xeon).", "levels of the glass in our DFT code, once with HSE06 and twice with dielectric-dependent PBE0, 6 runs (96 atoms): 189 to 603 s each on 16 vCPUs (AMD EPYC, Intel Xeon).", "melt and quench of the insulator on the channel with PET-MAD, 10 runs (218 atoms): 532 to 1,165 s each on 16 vCPUs (AMD EPYC, Intel Xeon).", "r²SCAN relaxation of the stack in our DFT code, 10 runs (218 atoms): 126 to 429 s each on 16 vCPUs (AMD EPYC, Intel Xeon)."]}